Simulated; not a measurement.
{"formula": "ScSb", "space_group": "Fm-3m", "property": "Raman spectrum", "method": {"name": "harmonic modes at Γ, from force constants by displacements in r²SCAN+rVV10", "program": "The DFT code, with our own scripts for the modes and their symmetries", "known_error": "In our tests on 8 metals, half of 23 measured Raman lines were met within 2.1%, but three were 13 to 15% off."}, "notes": ["The k-points can move a metal's low modes far: in our tests a denser mesh raised one by half in one metal, and made a large imaginary one real in another.", "The values leave out spin–orbit coupling."], "values": {"lines_allowed_by_symmetry": 0, "strongest_line_cm-1": null, "strongest_line_percent_of_area": null, "strongest_line_efficiency_1e-9_per_cm_per_sr": 0, "total_efficiency_1e-9_per_cm_per_sr": 0, "lines": [], "optical_modes_by_where_symmetry_allows_them": {"infrared": "T1u"}}, "structure": {"cell": {"a": 5.859}, "sites": [["Sc", "4a", 0, 0, 0], ["Sb", "4b", 0.5, 0.5, 0.5]], "relaxed_in": "r²SCAN+rVV10", "starting_structure": "a measured one from the Crystallography Open Database"}, "ground_state": {"method": "r²SCAN+rVV10", "program": "dft", "energy_above_hull_meV_per_atom": 0, "magnetic_order": "none"}, "notes_on_the_results": {"notes": ["There is no first-order Raman line. Weaker scattering by pairs of phonons isn't calculated.", "A separate calculation of its harmonic spectrum, by frozen waves, found no imaginary mode at its own wavevectors."]}, "run_times": {"this_property": ["r²SCAN+rVV10 finite-difference Γ-point phonons with their ground state (2 atoms, 16×16×16 k-mesh): 13 s on 16 vCPUs (AMD EPYC)."]}}